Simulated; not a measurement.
{"film": "amorphous In–Ga oxide (In:Ga = 1:1)", "defect": "one H in an oxygen vacancy", "series": "Single H atoms in oxygen vacancies in amorphous In–Ga oxide (In:Ga = 1:1), from site to site", "method": "Plane-wave PAW DFT in our DFT code, at the one k-point (¼, ¼, ¼) and at the film's own fixed lattice. r²SCAN found the structures, with the middle of a smooth cutoff at 330 eV in the searches and then at 540 eV. HSE06, DD-PBE0 and HISS are single points at those structures, at 510 eV. DD-PBE0 has 1/ε∞ = 0.275 of exact exchange, by the film's calculated ε∞, and HISS is a double range-separated hybrid. An even number of electrons was relaxed without spin, and then tested for a lower magnetic state in r²SCAN, but in the hybrids only at saddles with a narrow gap. \"HSE06, relaxed\" is no single point, but has each structure converged again in HSE06. At each charge DFT relaxed starting structures about the site, and for a full shell that stayed there a learned potential proposed more. The lowest form at the site was taken, which needn't be the lowest in the cell. Where hops were searched, it then settled, step by step, into any lower minimum that it reaches with its electrons kept, either over less than 0.2 eV or, if that minimum is no hop away, by a way no higher than its lowest hop. Values are for the settled form unless they say otherwise. Only forms with the H on metal were searched, and a hydroxyl beside trapped electrons may lie lower. Further electrons count as the defect's if a metal within 4.2 Å of the H has a good share of them, so their trap may be a new bond beside it. Some starts at −1 moved metals or an O by 1 to 3 Å to make room for one, and how fast such a form arises is unknown. The learned potential followed up only the first round of those starts, and only where that gave a new or lower form. A formation energy has the Fermi level at the conduction edge, counts O from ½O₂ and H from ½H₂ at rest, and has Kumagai and Oba's correction for a charge's images. A level (q/q′) is the Fermi level at which those charges tie. Levels are counted from the same method's conduction edge in the perfect cell, with its atoms at rest, so a negative one is in the gap and a positive one in the band. That edge is at Γ, from a 2×2×2 mesh. Electrons that spread over more than a quarter of the atoms are the band's, and give no value. Atoms' shares and charges, lengths and harmonic wavenumbers are r²SCAN's. A free energy adds the ideal gas and three modes for each atom that comes or goes, and no other change in the film's vibrations or edges. To see whether the glass itself had relaxed, each full shell's form was undone, with any missing O put back in the best of up to 25 holes. A form one hop away wasn't, and may include such a gain. It's the end of one of the lowest few hops, and others may end lower. In, Ga and Zn count as bonded to O within 2.65, 2.35 and 2.5 Å, and to H within 2.45, 2.2 and 2.25. A bond to O is broken or made if it passes that by 0.15 Å on both sides. Coordinates are in Å from the O, the vacant site, the H or the middle of two H.", "film's_making": "The film is modelled by 8 cubic, periodic and stoichiometric cells of 180 atoms, with no surface and no hydrogen of their own. A learned potential cooled each from a melt, at 10 K/ps from 1,900 to 700 K, at no pressure. r²SCAN relaxed the cells to zero pressure, though a cube keeps a shear stress of about 1 GPa, and aged them: it put a vacancy (neutral, and +2) or a proton at each O, or a hydride beside each metal atom, relaxed, undid that and relaxed again, and kept any form that was over 0.04 eV lower with no O–O or metal–metal bond. A wider search can still find lower ones. A sputtered or ALD film isn't made so, and its structure may differ.", "known_errors": "At 34 sites r²SCAN's search was repeated with twice the effort and another seed. Of their 60 forms, 49 kept their energy within 0.05 eV. Seven came out lower, by up to 0.4 eV (about 30% of r²SCAN's gap), and four higher, by up to 0.75. Forms in five compositions were relaxed again in cells eight times as large, in r²SCAN at the lower cutoff and with no new search. Some bare vacancies then gave their electrons to the band, and fell by 0.4 to 1.5 eV (30% of r²SCAN's gap or more), so the small cell can hold forms that a film wouldn't. They were all three neutral ones whose filled level lay within 0.3 eV of the conduction edge, three of 13 from there to 0.7, and seven of nine at +1 within 0.6, but none of 13 deeper forms. With electrons kept at the defect, 39 levels moved by 0.05 eV (root mean square; 4% of that gap), and 81 formation energies by 0.06, but 20 others, in which more than five atoms move over 0.5 Å, by 0.18 (15%). At the same structures, 16 r²SCAN levels differed in VASP by 0.04 eV, and 40 formation energies by 0.07 (root mean squares; 3 and 5% of the gap). From each method's conduction edge, 29 levels lay on average 0.57 eV higher in r²SCAN than in the RPA with G₀W₀'s edge, and 0.40 higher in HSE06 (19 and 14% of G₀W₀'s gap). DD-PBE0's and HISS's differed from the RPA's by 2 and 5% of it (root mean squares), though their gaps are 17% wider. Those tests were made before starts that rearrange the film were added at −1. With about twice the starts, that form's energy then stayed within 0.05 eV at 11 of 16 sites, fell at two, by up to 0.7 eV (about half of r²SCAN's gap), and rose at three, by up to 0.5. In cells eight times as large, 20 forms with two electrons trapped beside one H were relaxed again too. Five of the nine whose filled level lay over r²SCAN's conduction edge or within 0.3 eV of it gave them to the band, but none of 11 deeper ones. With their electrons kept, their levels moved by 0.05 eV (root mean square; 3% of r²SCAN's gap). ", "lab_check": "We found no measured thermodynamic level or formation energy of this defect in an amorphous film, so those and their trends with composition are unchecked. In crystalline ZnO, r²SCAN makes H on an O site a shallow donor, as is observed. Five of hydrogen's harmonic wavenumbers in crystalline ZnO and In₂O₃ were 5.3% from measured ones in r²SCAN (root mean square, with the stretches' anharmonicity taken out), which just misses our bar of 5%. This defect's two were 8% low and 5% high. HSE06's gap of amorphous InGaZnO₄ is 21% under measured ones, and DD-PBE0's and HISS's are 8 to 9% over.", "cell": {"atoms": "In36 Ga36 O108", "side_Å": 13.21, "film's_density_g/cm³": 6.02}, "site": "cell 2, site 102 (In3Ga), an O that was chosen at random, apart from its cell's others, but its defect then led to a lower form of the cell, in which it needn't be a typical one", "that_O_in_the_perfect_film": {"its_metals_(and_how_many_O_each_has)": "Ga at 1.88 Å (5 O), In at 2.14 Å (6 O), In at 2.35 Å (6 O), In at 2.49 Å (6 O)", "Bader_charge_e": -1.31, "electron's_potential_energy_over_the_mean_at_O_eV": 0.45, "atoms_within_3.5_Å_xyz": "O 0.00 0.00 0.00; Ga -1.43 0.16 -1.20; In 0.72 2.01 0.23; In 0.15 -2.31 -0.38; In -1.40 -0.03 2.06; O -0.12 1.62 2.11; O -1.53 -1.63 -1.50; O -2.71 0.22 0.44; O -0.82 -2.13 1.67; O 1.66 -0.53 -2.29; O 2.12 -2.11 0.21; In 2.53 -0.55 1.54; O -0.65 1.02 -2.84; O 2.77 1.33 0.79; O -1.24 2.86 -0.78; O 1.54 2.56 -1.60; Ga 1.26 1.28 -2.95"}, "cell's_gap_eV": {"r²SCAN": 1.66, "HSE06": 2.68, "DD-PBE0": 3.62, "HISS": 3.64, "HSE06, relaxed": 2.74}, "calculated_static_permittivity_in_the_correction": 12.9, "charges": [{"charge": "+1", "starting_structures": "26", "hydrogen_is": "H on metal", "hydrogen": [{"nearest_O_Å": 2.579, "its_metals": "Ga at 1.66 Å (4 O), In at 1.96 Å (5 O)", "Bader_charge_e": -0.47}], "from_the_chosen_site_Å": 0.49, "film's_change": {"furthest_move": "In by 0.29 Å", "bonds_made": "2 In–O"}, "atoms_within_3.5_Å_xyz": "H 0.00 0.00 0.00; Ga -1.40 -0.10 -0.88; In 0.72 1.74 0.56; O -1.35 -1.91 -1.09; O -0.19 1.10 2.33; O 1.64 -0.84 -1.89; O -0.65 0.73 -2.52; O -2.61 -0.10 0.77; In 0.23 -2.83 -0.01; O -1.17 2.60 -0.51; O 1.59 2.23 -1.25; Ga 1.28 0.96 -2.61; In -1.61 -0.48 2.57; O 2.74 1.00 1.14; O -0.75 -2.42 1.95; O 2.11 -2.33 0.66; O -2.90 0.86 -1.49; In 2.68 -0.81 2.07", "H's_wavenumbers_cm⁻¹": [1609, 1010, 761], "formation_energy_eV": {"r²SCAN": 2.67, "HSE06": 2.65, "DD-PBE0": 3.07, "HISS": 3.25, "HSE06, relaxed": 2.69}, "of_which_the_images'_correction_in_r²SCAN_eV": 0.11, "a_lower_form_one_hop_away": {"hop": "from H on metal to a hydroxyl", "barrier_in_r²SCAN_eV": 1.47, "formation_energy_eV": {"r²SCAN": 2.52, "HSE06": 2.36, "DD-PBE0": 2.79, "HISS": 3.03, "HSE06, relaxed": 2.41}}, "to_add_for_a_free_energy_eV": {"for its O, against 0.2 bar of O₂": {"100 °C": -0.39}, "for its H, against 0.05 bar of H₂": {"100 °C": 0.33}, "note": "Those two gases can't be in equilibrium together. In H₂, water sets a far lower potential for O, which wasn't calculated."}}, {"charge": "0", "starting_structures": "10, of which 8 gave electrons to the conduction band and 2 trapped their charge elsewhere in the film", "no_form": "r²SCAN found none here, and the hybrids weren't tried."}, {"charge": "−1", "starting_structures": "120, of which 78 gave electrons to the conduction band, 2 went to another place or bonding and 1 trapped their charge elsewhere in the film", "hydrogen_is": "H on metal", "hydrogen": [{"nearest_O_Å": 2.547, "its_metals": "Ga at 1.64 Å (4 O), In at 1.96 Å (5 O)", "Bader_charge_e": -0.47}], "trapped_electrons": {"of_the_highest_filled_level": "In with 4 O has 27% (and gains 0.79 e), In with 4 O has 10% (and gains 0.27 e)", "closest_of_those_metals": "In–In at 2.94 Å, against 3.51 in the perfect film"}, "from_the_chosen_site_Å": 0.47, "film's_change": {"furthest_move": "O by 1.70 Å", "move_over_0.5_Å": "2 O", "bonds_broken": "2 In–O and 1 Ga–O", "bonds_made": "3 In–O"}, "atoms_within_3.5_Å_xyz": "H 0.00 0.00 0.00; Ga -1.38 -0.10 -0.88; In 0.79 1.69 0.59; O -0.38 1.17 2.23; O -1.33 -1.91 -1.11; O 1.67 -0.81 -1.88; O -0.62 0.73 -2.52; O -2.62 -0.11 0.76; In 0.21 -2.87 0.00; O -1.13 2.60 -0.54; O 1.60 2.24 -1.25; O 2.74 0.83 1.07; Ga 1.32 0.99 -2.61; In -1.65 -0.52 2.57; O 2.09 -2.34 0.62; O -0.78 -2.46 1.91; O -2.87 0.88 -1.48; In 2.42 -0.88 2.32", "H's_wavenumbers_cm⁻¹": [1657, 1002, 758], "trapped_electrons'_Kohn–Sham_level_eV": {"r²SCAN": -0.33, "HSE06": -0.88, "DD-PBE0": -1.7, "HISS": -1.38, "HSE06, relaxed": -0.96}, "formation_energy_eV": {"r²SCAN": 4.9, "HSE06": 4.48, "DD-PBE0": 4.12, "HISS": 4.39, "HSE06, relaxed": 4.43}, "of_which_the_images'_correction_in_r²SCAN_eV": 0.07, "to_add_for_a_free_energy_eV": {"for its O, against 0.2 bar of O₂": {"100 °C": -0.39}, "for its H, against 0.05 bar of H₂": {"100 °C": 0.33}, "note": "Those two gases can't be in equilibrium together. In H₂, water sets a far lower potential for O, which wasn't calculated."}}], "level_(+1/−1)_from_the_conduction_edge_eV": {"r²SCAN": 1.11, "HSE06": 0.91, "DD-PBE0": 0.52, "HISS": 0.57, "HSE06, relaxed": 0.87}, "that_level_with_the_lower_forms_one_hop_away_eV": {"r²SCAN": 1.19, "HSE06": 1.06, "DD-PBE0": 0.66, "HISS": 0.68, "HSE06, relaxed": 1.01}, "stable_charge_at_the_conduction_edge,_before_any_hop": {"r²SCAN": "+1", "HSE06": "+1", "DD-PBE0": "+1", "HISS": "+1", "HSE06, relaxed": "+1"}, "those_methods_agree_on_it": true, "formation_energy_of_this_site's_vacancy_with_no_H,_before_any_settling_elsewhere,_by_charge_eV": {"+2": {"r²SCAN": 2.99, "HSE06": 3.06, "DD-PBE0": 3.89, "HISS": 4.03, "HSE06, relaxed": 3.12}, "0": {"r²SCAN": 3.52, "HSE06": 3.33, "DD-PBE0": 3.42, "HISS": 3.85, "HSE06, relaxed": 3.3}}, "energy_of_filling_it_from_H₂,_for_each_H,_with_electrons_at_the_conduction_edge_eV": {"from charge 0 to +1": {"r²SCAN": -0.85, "HSE06": -0.68, "DD-PBE0": -0.35, "HISS": -0.6, "HSE06, relaxed": -0.61}, "from charge +2 to +1": {"r²SCAN": -0.32, "HSE06": -0.41, "DD-PBE0": -0.82, "HISS": -0.78, "HSE06, relaxed": -0.43}}, "notes": ["Adding this defect and undoing it lowered the cell by 0.17 eV in r²SCAN, so the search began again from the lower cell, in which the chosen O may have moved, and all values are counted from that."], "note_on_the_runs": "A run of rough relaxations has up to four, with the time of all and the steps of the longest.", "run_times": ["rough r²SCAN relaxations of a search, in our DFT code, 32 runs (180 atoms): 43 to 760 s each on 8 vCPUs (AMD EPYC, Intel Xeon).", "relaxations with a learned potential, and not DFT, 4 runs (180 atoms): 8 to 9 s each on one shared H100.", "rough r²SCAN relaxations of a search, in our DFT code, 67 runs (180 atoms): 160 to 1,928 s each on 4 vCPUs (AMD EPYC, AMD EPYC 9755, Intel Xeon).", "r²SCAN relaxation and single point, in our DFT code, 5 runs (180 atoms): 189 to 350 s each on 8 vCPUs (AMD EPYC, AMD EPYC 9755).", "single points in HSE06, DD-PBE0, HISS, with the search for lower states, in our DFT code, 2 runs (180 atoms): 41 to 43 s each on one H100.", "HSE06 relaxation and single point, in our DFT code, 2 runs (180 atoms): 37 to 41 s each on one H100.", "single points in HSE06, DD-PBE0, HISS, with the search for lower states, in our DFT code, 2 runs (180 atoms): 38 to 40 s each on one H200.", "HSE06 relaxation and single point, in our DFT code, 2 runs (180 atoms): 25 s each on one H200.", "r²SCAN force constants by finite differences, in our DFT code, 3 runs (180 atoms): 281 to 394 s each on 8 vCPUs (AMD EPYC, AMD EPYC 9755).", "the molecule O₂ in each method, in our DFT code (2 atoms): 256 s on 8 vCPUs (AMD EPYC).", "the molecule H₂ in each method, in our DFT code (2 atoms): 149 s on 8 vCPUs (AMD EPYC).", "single points in r²SCAN, HSE06, DD-PBE0, HISS, with the search for lower states, in our DFT code (180 atoms): 131 s on one H200.", "single points in HSE06, with the search for lower states, in our DFT code (180 atoms): 43 s on one H200."]}